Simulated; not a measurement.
{"formula": "YNiIrGe2", "space_group": "I-4m2", "property": "orbital make-up of the electronic states", "method": {"name": "r²SCAN, with Löwdin's projections of the states", "program": "our DFT code", "known_error": "In our tests on 61 crystals, our DFT code and VASP agreed within 0.05 eV on a centre and 1 point on a share nine times in ten, but another choice of orbitals often changes a share by 10 to 60% of itself, and typically moves a centre by 0.1 eV, or by 0.3 for an early metal's d and 0.7 for a metal's p."}, "notes": ["Our DFT code projects the states on free atoms' orbitals, made orthogonal by Löwdin's method, and our own script averages over energy, so counts and shares are approximate.", "A shell's centre is the mean energy of the middle 80% of its filled states, over all its element's atoms, and its marks are the means around their 10% and 90% points. Its count includes its share of the bonds, so a formally empty shell has one too.", "Energies are from the Fermi level, and states are counted down to −12 eV, or −17 for Y 4d, Ge 4s and Ge 4p. A shell may have gaps between its marks, so its centre is a mean and needn't be a level. Weight in a distant band can pull a mark far out, and the centre too.", "Densities of states are of both spins, and are converged to about 5%, except beside narrow peaks and in dips. Those at the Fermi level are averaged over about 0.1 eV, so beside a steep edge they take in its tail.", "The rest of the states lies in shells that aren't named, such as most elements' outer s, or in no orbital, as between the atoms. Most metals' empty p shells aren't projected on, so their neighbours' counts and shares take in part of that weight.", "The d shell of Y is wide enough to take in part of the neighbours' states, so its weight in the filled states and at the Fermi level can be too high.", "These states are calculated without spin–orbit coupling, which would split Ir 5d.", "The remaining notes are on the crystal's structure and ground state.", "r²SCAN can give a metal moments that are too large, or that the real one lacks, and can choose the wrong order."], "caution": "The crystal's structure or ground state is in some doubt; see the notes after the results.", "structure": {"cell": {"a": 4.055, "c": 10.256}, "sites": [["Y", "2a", 0, 0, 0], ["Ni", "2c", 0, 0.5, 0.25], ["Ir", "2d", 0, 0.5, 0.75], ["Ge", "4e", 0, 0, 0.3781]], "relaxed_in": "r²SCAN", "starting_structure": "a calculated one from the Alexandria database"}, "values": {"filled_shells": {"Y 4d": {"electrons_per_atom": 2.1, "centre_eV": -2.92, "lower_mark_eV": -8.6, "upper_mark_eV": -0.4}, "Ni 3d": {"electrons_per_atom": 8.8, "centre_eV": -2.39, "lower_mark_eV": -3.9, "upper_mark_eV": -1.2}, "Ir 5d": {"electrons_per_atom": 8.1, "centre_eV": -3.41, "lower_mark_eV": -5.7, "upper_mark_eV": -1.3}, "Ge 4s": {"electrons_per_atom": 1.3, "centre_eV": -9.89, "lower_mark_eV": -11.5, "upper_mark_eV": -4.9}, "Ge 4p": {"electrons_per_atom": 3.0, "centre_eV": -4.16, "lower_mark_eV": -7.0, "upper_mark_eV": -1.3}}, "states_at_the_fermi_level_per_eV_per_atom": 0.35, "mean_states_per_eV_per_atom_in_ranges_from_the_fermi_level": {"−1.5 to 0 eV": 0.52, "−0.3 to 0 eV": 0.43, "0 to 0.3 eV": 0.57, "0 to 1.5 eV": 0.43}, "shares_at_the_fermi_level_percent": {"Y 4d": 28, "Ir 5d": 22, "Ge 4p": 20, "Ni 3d": 19, "Ge 4s": 3, "the rest": 8}, "states_at_the_fermi_level_per_eV_per_atom_of_its_element": {"Y 4d": 0.49, "Ni 3d": 0.34, "Ir 5d": 0.38, "Ge 4s": 0.027, "Ge 4p": 0.18}}, "ground_state": {"method": "r²SCAN", "program": "our DFT code", "energy_above_hull_meV_per_atom": 79, "magnetic_order": "antiferromagnetic"}, "notes_on_the_results": {"notes": ["Within 1.5 eV of the Fermi level the density of states, per eV and atom and averaged over about 0.1 eV, is highest (0.93) at the lower end of that range. Within 1.5 eV of the Fermi level it is lowest (0.19) at the upper end of that range.", "The remaining notes are on the crystal's structure and ground state.", "The crystal lies 79 meV per atom above another structure of this formula, one built by analogy with a form of CeNiIrGe₂, in space group P4/nmm."]}, "run_times": {"this_property": ["Our DFT code, r²SCAN single point with density of states (10 atoms, 324 k-points, 1,792-point k-mesh for the density of states, spin-polarised): 62 s on 16 vCPUs (AMD EPYC)."]}}